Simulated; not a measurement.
{"material": "amorphous Y₀.₆Al₀.₄O₁.₅ on monolayer MoS₂", "family": "amorphous insulators on monolayer channels", "design": {"channel": "MoS2", "host": "Y", "guest": "Al", "share": 0.4, "nitrogen": 0}, "what": "one periodic stack of amorphous Y₀.₆Al₀.₄O₁.₅ and monolayer MoS₂, with two interfaces", "formula": "Al19Mo12Y29H8O76S24", "method": "A stack is periodic, with one perfect trigonal prismatic sheet of 12 formula units between the two faces of a film of the insulator. The film was melted and quenched alone by the learned potential PET-MAD, with every mass set to 25 u, and four hydrogens on each face, which extra anions balance (two H₂O in an oxide). Restraints kept it within 21 Å, the anions apart, and each hydrogen on an anion near its face. That potential, with D3's dispersion, laid the sheet on the film and set the stack's height. Then r²SCAN+rVV10 relaxed its atoms for up to about eight steps at Γ, and r²SCAN at one other k-point lined up the sheet and the film's middle by the potentials at their atoms. The insulator's edges are medians over 6 cells of the glass alone, which PET-MAD quenched and r²SCAN relaxed. They are from PBE0 with 1/ε∞ of exact exchange, in one snapshot of PET-MAD's zero-point and 300 K vibrations. The sheet is cut from the 2H crystal, as r²SCAN+rVV10 relaxes that. Its edges are the free sheet's in HSE06, each moved as spin–orbit coupling moves r²SCAN's. The code is our DFT code, but for the crystal, the spin–orbit shifts and the glass's ε∞, which are VASP's.", "check_against_measurements": {"summary": "This method failed its check, against 20 barriers for holes by photoemission on MoS₂ and WS₂ of one or more layers. A change of insulator was 1.31 eV off (root mean square), where 0.5 was allowed and predicting no change gives 1.28. The values were 1.0 eV off, and the worst, one each of TiO₂ and ZnO, 2.5 eV. Three changes of channel on silica were 0.95 eV off, against 0.57. Six conduction edges by internal photoemission were from 0.4 eV too low to 1.4 eV too high. These figures are from before hydrogen was tethered to the anions in the melt. The channel's gap, which the barrier for electrons subtracts, is unchecked, as are the density, the permittivity and the bonds.", "properties": {}}, "caveats": ["The barriers rest on the dipoles of the film's faces, which the potential and the assumed amount of hydrogen set, and the standard errors leave that out. The potential feels no long-range field, and nothing keeps a film unpolarised. So a stack's barriers are for the film's middle, between faces whose own can differ by 2 eV. An insulator that is grown on a sheet may meet it quite differently, and its screening of the sheet's gap isn't included.", "A stack has a gap if r²SCAN gives it over 0.3 eV at its one k-point. The others are averaged in, and the mean is unsound if they are the majority.", "By our own rule, a cell is partly crystallised if its cations' strongest Bragg peak is over half a perfect crystal's. Glassy ones have 0.15 to 0.4 of it, and some lie between.", "The hybrid's gaps of these glasses can miss those of real films by about 2 eV either way. Silica's is 9.9 eV against a measured 8.9 (Afanas'ev and Stesmans, 2000).", "The quick quench leaves defects in some films, such as molecules of water, or silicon with under four anions."], "this_stack": {"electron_barrier_ev": 3.032, "hole_barrier_ev": 1.086, "r2scan_gap_at_one_k_point_ev": 1.836}, "mean_of_all_stacks": {"electron_barrier_ev": 3.215, "hole_barrier_ev": 0.903, "percent_with_a_gap": 100.0}, "partly_crystallised": false, "strongest_bragg_peak_of_the_cations": 0.251, "closest_pair_across_without_hydrogen": {"atoms": "S–O", "angstrom": 2.97}, "hydrogens_on_no_anion": 0, "oxygens_with_two_or_more_hydrogens": 1, "quench_ps": 14.4, "structure_from_learned_potential": {"lattice_angstrom": [[11.0, 0.0, 0.0], [-5.5, 9.526, 0.0], [0.0, 0.0, 26.252]], "sites_fractional": [["Mo", 0.1765, 0.6609, 0.0634], ["S", 0.8429, 0.3266, 0.0039], ["S", 0.8436, 0.3272, 0.1218], ["Mo", 0.3443, 0.9934, 0.0643], ["S", 0.0104, 0.6614, 0.0045], ["S", 0.0102, 0.6596, 0.123], ["Mo", 0.1773, 0.1591, 0.0639], ["S", 0.8446, 0.8276, 0.005], ["S", 0.8426, 0.8268, 0.1235], ["Mo", 0.3435, 0.4927, 0.0627], ["S", 0.0099, 0.1586, 0.0044], ["S", 0.0088, 0.1593, 0.1224], ["Mo", 0.5094, 0.8266, 0.0637], ["S", 0.1764, 0.4938, 0.0038], ["S", 0.1771, 0.4942, 0.1219], ["Mo", 0.5121, 0.3267, 0.0628], ["S", 0.1769, 0.9909, 0.006], ["S", 0.1773, 0.9935, 0.1236], ["Mo", 0.6772, 0.6599, 0.0636], ["S", 0.344, 0.3258, 0.004], ["S", 0.3478, 0.328, 0.1216], ["Mo", 0.843, 0.9929, 0.0639], ["S", 0.5109, 0.6607, 0.004], ["S", 0.5084, 0.6584, 0.122], ["Mo", 0.6764, 0.1601, 0.0635], ["S", 0.3435, 0.8274, 0.0045], ["S", 0.3429, 0.8262, 0.1231], ["Mo", 0.8439, 0.4939, 0.0633], ["S", 0.5098, 0.1588, 0.0042], ["S", 0.5112, 0.1615, 0.1228], ["Mo", 0.01, 0.8262, 0.0645], ["S", 0.678, 0.4944, 0.0039], ["S", 0.677, 0.4933, 0.1226], ["Mo", 0.0095, 0.3261, 0.0629], ["S", 0.6771, 0.9932, 0.0047], ["S", 0.6764, 0.9934, 0.1232], ["Y", 0.7201, 0.8929, 0.2558], ["O", 0.1869, 0.4197, 0.8261], ["O", 0.5355, 0.2739, 0.4232], ["Y", 0.4942, 0.951, 0.3451], ["O", 0.75, 0.6022, 0.3794], ["O", 0.2504, 0.2941, 0.3068], ["O", 0.8127, 0.6295, 0.4879], ["O", 0.3651, 0.0498, 0.3417], ["Y", 0.6878, 0.7691, 0.7575], ["Al", 0.016, 0.503, 0.4507], ["O", 0.2268, 0.0114, 0.482], ["Al", 0.701, 0.9554, 0.637], ["O", 0.0241, 0.5535, 0.515], ["O", 0.933, 0.5828, 0.7773], ["O", 0.1924, 0.2714, 0.5147], ["Y", 0.9509, 0.9742, 0.3525], ["O", 0.8369, 0.7461, 0.7142], ["Y", 0.0016, 0.8023, 0.7739], ["O", 0.8431, 0.5323, 0.5944], ["Y", 0.7716, 0.1654, 0.4964], ["O", 0.8395, 0.3576, 0.4444], ["Al", 0.4652, 0.3655, 0.7706], ["Y", 0.2113, 0.3888, 0.668], ["Y", 0.4136, 0.7984, 0.7086], ["O", 0.2133, 0.7954, 0.746], ["O", 0.369, 0.6037, 0.3246], ["O", 0.8657, 0.9708, 0.6295], ["Y", 0.4947, 0.0372, 0.5901], ["O", 0.3358, 0.6276, 0.5374], ["Y", 0.5681, 0.6415, 0.3769], ["Al", 0.2062, 0.1508, 0.7466], ["Y", 0.3398, 0.4749, 0.4815], ["Al", 0.8801, 0.6772, 0.4254], ["O", 0.4736, 0.5326, 0.7754], ["Y", 0.5428, 0.1748, 0.7127], ["O", 0.0486, 0.4493, 0.6414], ["O", 0.2185, 0.0611, 0.2523], ["O", 0.3282, 0.227, 0.8066], ["Y", 0.4561, 0.193, 0.4964], ["O", 0.7213, 0.3487, 0.3414], ["O", 0.0322, 0.4354, 0.3264], ["Al", 0.2106, 0.8928, 0.6894], ["O", 0.0812, 0.0255, 0.806], ["Y", 0.0541, 0.6395, 0.3187], ["O", 0.9424, 0.1197, 0.8661], ["O", 0.6697, 0.1167, 0.3886], ["O", 0.1927, 0.1313, 0.9015], ["O", 0.38, 0.258, 0.7158], ["O", 0.0816, 0.7409, 0.6587], ["O", 0.6692, 0.0927, 0.6529], ["O", 0.1392, 0.9865, 0.7142], ["Al", 0.2334, 0.9492, 0.294], ["Y", 0.4096, 0.495, 0.2566], ["Al", 0.7993, 0.4098, 0.7817], ["Al", 0.2894, 0.2736, 0.572], ["O", 0.6424, 0.2592, 0.5555], ["Y", 0.3914, 0.2618, 0.3595], ["O", 0.6061, 0.809, 0.6809], ["O", 0.8302, 0.7938, 0.8224], ["O", 0.5488, 0.4682, 0.3111], ["O", 0.0351, 0.779, 0.5624], ["Al", 0.9793, 0.1032, 0.5856], ["O", 0.5441, 0.0431, 0.4997], ["O", 0.1833, 0.1127, 0.395], ["O", 0.1534, 0.4697, 0.4407], ["O", 0.4558, 0.3778, 0.5281], ["O", 0.8313, 0.3189, 0.8313], ["Y", 0.4284, 0.8224, 0.4871], ["Al", 0.1436, 0.1666, 0.2594], ["Y", 0.8945, 0.7778, 0.633], ["O", 0.3159, 0.1188, 0.5738], ["O", 0.0217, 0.6461, 0.4118], ["O", 0.9451, 0.86, 0.4304], ["Al", 0.9136, 0.6148, 0.5361], ["Al", 0.7227, 0.5017, 0.3217], ["Y", 0.61, 0.4347, 0.5928], ["O", 0.1397, 0.2176, 0.6137], ["O", 0.8411, 0.3439, 0.2437], ["O", 0.8658, 0.3403, 0.7334], ["O", 0.6231, 0.3606, 0.7731], ["Y", 0.1974, 0.9116, 0.4076], ["Al", 0.1767, 0.9505, 0.5456], ["Y", 0.9542, 0.235, 0.7844], ["O", 0.8166, 0.0038, 0.7778], ["Y", 0.7642, 0.8075, 0.5053], ["O", 0.3825, 0.4366, 0.4035], ["O", 0.4856, 0.9913, 0.7617], ["O", 0.2636, 0.9373, 0.839], ["O", 0.3955, 0.4316, 0.6162], ["O", 0.8332, 0.0159, 0.4787], ["O", 0.8624, 0.5765, 0.2799], ["Al", 0.6897, 0.2818, 0.4029], ["O", 0.6982, 0.681, 0.5834], ["O", 0.5571, 0.6945, 0.2334], ["O", 0.3939, 0.738, 0.8], ["O", 0.237, 0.5447, 0.7321], ["O", 0.1162, 0.2417, 0.7328], ["O", 0.97, 0.1739, 0.3755], ["Y", 0.0633, 0.0942, 0.466], ["Al", 0.3242, 0.5548, 0.7895], ["O", 0.7187, 0.8386, 0.3365], ["O", 0.2672, 0.8062, 0.2925], ["Y", 0.1647, 0.3786, 0.3662], ["O", 0.6534, 0.0307, 0.2833], ["Y", 0.8209, 0.3144, 0.6219], ["Al", 0.3451, 0.8743, 0.7996], ["O", 0.6393, 0.326, 0.6545], ["O", 0.8813, 0.1877, 0.5691], ["Al", 0.2344, 0.0785, 0.8455], ["O", 0.9596, 0.0621, 0.273], ["O", 0.5948, 0.8928, 0.5793], ["O", 0.5592, 0.7102, 0.4607], ["O", 0.199, 0.3157, 0.2175], ["O", 0.2993, 0.8688, 0.5519], ["O", 0.3564, 0.843, 0.4136], ["O", 0.379, 0.9687, 0.6652], ["O", 0.077, 0.8623, 0.3333], ["Y", 0.0544, 0.564, 0.7123], ["Y", 0.833, 0.2209, 0.3208], ["Y", 0.4849, 0.6634, 0.5998], ["O", 0.015, 0.991, 0.545], ["Y", 0.1658, 0.6553, 0.5857], ["O", 0.3206, 0.6683, 0.6421], ["Al", 0.9072, 0.9751, 0.8274], ["H", 0.1525, 0.3087, 0.1858], ["H", 0.8478, 0.4368, 0.2535], ["H", 0.7734, 0.3042, 0.2167], ["H", 0.3423, 0.6677, 0.3092], ["H", 0.0226, 0.1447, 0.8883], ["H", 0.2088, 0.1057, 0.9346], ["H", 0.2106, 0.377, 0.8534], ["H", 0.8155, 0.3164, 0.8668]]}, "structure_after_r2scan": {"lattice_angstrom": [[11.0, 0.0, 0.0], [-5.5, 9.526, 0.0], [0.0, 0.0, 26.252]], "sites_fractional": [["Mo", 0.1908, 0.6314, 0.0623], ["S", 0.8567, 0.2961, 0.003], ["S", 0.8583, 0.2965, 0.122], ["Mo", 0.3581, 0.9632, 0.0634], ["S", 0.0236, 0.6307, 0.0033], ["S", 0.0243, 0.6296, 0.1226], ["Mo", 0.1914, 0.13, 0.0631], ["S", 0.8577, 0.7968, 0.0036], ["S", 0.8562, 0.7958, 0.1229], ["Mo", 0.3581, 0.4632, 0.0619], ["S", 0.0234, 0.1289, 0.0036], ["S", 0.0237, 0.1295, 0.122], ["Mo", 0.5236, 0.7956, 0.063], ["S", 0.1906, 0.4639, 0.0027], ["S", 0.1914, 0.4654, 0.1207], ["Mo", 0.5249, 0.2966, 0.0627], ["S", 0.1908, 0.9619, 0.0043], ["S", 0.191, 0.9635, 0.1229], ["Mo", 0.6904, 0.6297, 0.0627], ["S", 0.3582, 0.2961, 0.0031], ["S", 0.3596, 0.2975, 0.1219], ["Mo", 0.8569, 0.9625, 0.0631], ["S", 0.5247, 0.6305, 0.0028], ["S", 0.5229, 0.628, 0.1217], ["Mo", 0.6911, 0.1297, 0.0631], ["S", 0.3583, 0.7976, 0.0033], ["S", 0.3573, 0.796, 0.1227], ["Mo", 0.8579, 0.4632, 0.0628], ["S", 0.5244, 0.1294, 0.0036], ["S", 0.5249, 0.1305, 0.1227], ["Mo", 0.0236, 0.7963, 0.0634], ["S", 0.6913, 0.4635, 0.0032], ["S", 0.6911, 0.4633, 0.1224], ["Mo", 0.0237, 0.2963, 0.0622], ["S", 0.6907, 0.9627, 0.0037], ["S", 0.6902, 0.9621, 0.1231], ["Y", 0.7141, 0.892, 0.2581], ["O", 0.2066, 0.4675, 0.8324], ["O", 0.5364, 0.2763, 0.421], ["Y", 0.4888, 0.9507, 0.345], ["O", 0.7466, 0.6086, 0.3818], ["O", 0.2444, 0.2956, 0.3082], ["O", 0.8068, 0.6302, 0.4922], ["O", 0.3582, 0.0495, 0.3423], ["Y", 0.6875, 0.7623, 0.7532], ["Al", 0.0107, 0.5056, 0.4532], ["O", 0.2298, 0.019, 0.4824], ["Al", 0.7118, 0.9571, 0.6295], ["O", 0.015, 0.5448, 0.5187], ["O", 0.9371, 0.5934, 0.774], ["O", 0.1876, 0.2808, 0.5173], ["Y", 0.9451, 0.9752, 0.3552], ["O", 0.8529, 0.758, 0.7143], ["Y", 0.0116, 0.8152, 0.777], ["O", 0.8424, 0.5409, 0.6001], ["Y", 0.7793, 0.1827, 0.5044], ["O", 0.8377, 0.3561, 0.4455], ["Al", 0.4521, 0.3946, 0.775], ["Y", 0.2149, 0.39, 0.6725], ["Y", 0.4663, 0.8742, 0.7031], ["O", 0.2214, 0.8095, 0.7425], ["O", 0.3673, 0.6097, 0.3273], ["O", 0.8766, 0.9731, 0.6304], ["Y", 0.4997, 0.0671, 0.5921], ["O", 0.3361, 0.6385, 0.5406], ["Y", 0.5628, 0.6442, 0.3802], ["Al", 0.185, 0.1667, 0.7512], ["Y", 0.3351, 0.4843, 0.4833], ["Al", 0.8732, 0.6808, 0.4295], ["O", 0.4799, 0.5642, 0.7819], ["Y", 0.483, 0.1972, 0.7122], ["O", 0.0598, 0.4653, 0.6413], ["O", 0.2073, 0.0576, 0.2536], ["O", 0.3288, 0.2357, 0.8067], ["Y", 0.4584, 0.201, 0.4942], ["O", 0.7366, 0.3641, 0.3433], ["O", 0.0321, 0.4365, 0.3229], ["Al", 0.2109, 0.9052, 0.6888], ["O", 0.0726, 0.0458, 0.8054], ["Y", 0.0408, 0.6358, 0.3203], ["O", 0.9131, 0.1312, 0.8565], ["O", 0.6662, 0.119, 0.3839], ["O", 0.1876, 0.1279, 0.9032], ["O", 0.3501, 0.3092, 0.7185], ["O", 0.0849, 0.758, 0.6573], ["O", 0.6517, 0.067, 0.6534], ["O", 0.1675, 0.0161, 0.7196], ["Al", 0.2234, 0.947, 0.2959], ["Y", 0.4058, 0.4993, 0.2604], ["Al", 0.7866, 0.4302, 0.7699], ["Al", 0.2918, 0.2835, 0.5723], ["O", 0.658, 0.2794, 0.5534], ["Y", 0.3838, 0.262, 0.3613], ["O", 0.6163, 0.8093, 0.6759], ["O", 0.8331, 0.8052, 0.8207], ["O", 0.5441, 0.4686, 0.3136], ["O", 0.0404, 0.7814, 0.5606], ["Al", 0.9881, 0.1103, 0.5882], ["O", 0.552, 0.0598, 0.5013], ["O", 0.1772, 0.1129, 0.3963], ["O", 0.15, 0.477, 0.4412], ["O", 0.4541, 0.3847, 0.5263], ["O", 0.7938, 0.3184, 0.8174], ["Y", 0.4388, 0.8376, 0.491], ["Al", 0.1377, 0.1676, 0.2611], ["Y", 0.8955, 0.7777, 0.6321], ["O", 0.3237, 0.1328, 0.5733], ["O", 0.0156, 0.6493, 0.4155], ["O", 0.9366, 0.8634, 0.4338], ["Al", 0.9115, 0.6148, 0.539], ["Al", 0.7198, 0.5077, 0.3242], ["Y", 0.6093, 0.4425, 0.589], ["O", 0.1472, 0.2229, 0.6167], ["O", 0.8156, 0.3357, 0.2421], ["O", 0.8475, 0.3581, 0.72], ["O", 0.613, 0.3978, 0.7641], ["Y", 0.1952, 0.9123, 0.4092], ["Al", 0.182, 0.9583, 0.5464], ["Y", 0.8972, 0.2186, 0.7713], ["O", 0.7883, 0.9925, 0.7727], ["Y", 0.7552, 0.8156, 0.5093], ["O", 0.3763, 0.4374, 0.4058], ["O", 0.4813, 0.0369, 0.7618], ["O", 0.2396, 0.9368, 0.8335], ["O", 0.3984, 0.4413, 0.6156], ["O", 0.8404, 0.0312, 0.4855], ["O", 0.8538, 0.5837, 0.2798], ["Al", 0.6914, 0.2828, 0.4025], ["O", 0.6953, 0.6821, 0.5848], ["O", 0.5526, 0.6939, 0.2323], ["O", 0.409, 0.7753, 0.7936], ["O", 0.2321, 0.5392, 0.7342], ["O", 0.0778, 0.2357, 0.7328], ["O", 0.9658, 0.177, 0.3759], ["Y", 0.0638, 0.098, 0.4687], ["Al", 0.3308, 0.5899, 0.7901], ["O", 0.7101, 0.8402, 0.3381], ["O", 0.2558, 0.8029, 0.2951], ["Y", 0.159, 0.3814, 0.3678], ["O", 0.6463, 0.0308, 0.2817], ["Y", 0.8226, 0.3249, 0.6295], ["Al", 0.3447, 0.8964, 0.795], ["O", 0.6033, 0.296, 0.6479], ["O", 0.8781, 0.1883, 0.5799], ["Al", 0.2248, 0.0862, 0.8446], ["O", 0.9527, 0.0666, 0.2744], ["O", 0.6158, 0.89, 0.5703], ["O", 0.5564, 0.7156, 0.462], ["O", 0.2027, 0.3158, 0.2177], ["O", 0.3089, 0.8862, 0.5541], ["O", 0.3607, 0.8538, 0.4171], ["O", 0.3768, 0.9984, 0.6639], ["O", 0.0692, 0.8626, 0.336], ["Y", 0.0734, 0.5847, 0.7106], ["Y", 0.8309, 0.2199, 0.3196], ["Y", 0.4847, 0.6722, 0.6042], ["O", 0.0272, 0.9998, 0.5481], ["Y", 0.1739, 0.6681, 0.5868], ["O", 0.3366, 0.7137, 0.6463], ["Al", 0.8935, 0.9838, 0.8227], ["H", 0.1547, 0.3156, 0.1873], ["H", 0.8267, 0.4295, 0.2514], ["H", 0.7244, 0.2815, 0.2267], ["H", 0.3335, 0.6691, 0.3127], ["H", 0.9948, 0.1741, 0.8784], ["H", 0.1781, 0.0718, 0.9326], ["H", 0.2235, 0.4319, 0.8631], ["H", 0.7739, 0.3122, 0.8531]]}, "definitions": "The barrier for holes is the channel's valence edge less the insulator's, and that for electrons is the insulator's conduction edge less the channel's. By our own rule, the glass's valence edge passes over one filled level for every 20 anions, which in oxides usually puts it 0.2 to 0.7 eV under the highest, and with nitrogen can put it further. Its conduction edge passes over up to as many empty levels that are spread over fewer than ten atoms.", "run_times": ["r²SCAN and HSE06 on the channel in our DFT code, 2 runs (3 to 12 atoms): 8 to 30 s each on 16 vCPUs (AMD EPYC, Intel Xeon).", "melt, quench and vibrations of the glass with PET-MAD, 6 runs (105 atoms): 1,989 to 2,184 s each on 4 vCPUs (AMD EPYC).", "r²SCAN relaxation of the glass in our DFT code, 6 runs (105 atoms): 94 to 702 s each on 16 vCPUs (AMD EPYC, Intel Xeon).", "levels of the glass in our DFT code, once with HSE06 and twice with dielectric-dependent PBE0, 6 runs (105 atoms): 182 to 399 s each on 16 vCPUs (AMD EPYC, Intel Xeon).", "melt and quench of the film with PET-MAD, 16 runs (132 atoms): 897 to 2,936 s each on 4 vCPUs (AMD EPYC, Intel Xeon).", "relaxation of the sheet on the film with PET-MAD and D3, 16 runs (168 atoms): 402 to 1,343 s each on 4 vCPUs (AMD EPYC).", "r²SCAN+rVV10 relaxation of the stack in our DFT code, 16 runs (168 atoms): 68 to 180 s each on 16 vCPUs (AMD EPYC, Intel Xeon)."]}